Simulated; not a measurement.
{"formula": "Sr2Ag2Al3", "space_group": "C2/m", "property": "electric field gradients and quadrupole couplings", "method": {"name": "r²SCAN", "program": "dft", "known_error": "In our tests on 74 crystals, 83 quadrupole couplings of various elements lay typically 10% from the measured ones, and within 25% four times in five, though small ones can be far off."}, "notes": ["The gradients are for atoms at rest. Vzz is the tensor's principal value of largest size. A coupling is the size of eQVzz/h, for the isotope's tabulated quadrupole moment Q (Stone, IAEA, INDC(NDS)-0833, 2021). A site's number counts its element's sites in the structure's order."], "caution": "Some of these results are doubtful; see the notes after them.", "values": {"sites": {"Sr": {"Vzz_1e21_V_per_m2": 6.78, "asymmetry": 0.91, "isotope": "87Sr", "quadrupole_coupling_size_MHz": 50.0, "highest_NQR_line_MHz": 7.74}, "Ag": {"Vzz_1e21_V_per_m2": 7.06, "asymmetry": 0.27}, "Al1": {"Vzz_1e21_V_per_m2": -1.41, "asymmetry": 0.63, "Vzz_axis": "along b", "isotope": "27Al", "quadrupole_coupling_size_MHz": 5.01, "highest_NQR_line_MHz": 1.41}, "Al2": {"Vzz_1e21_V_per_m2": 1.36, "asymmetry": 0.27, "Vzz_axis": "along a", "isotope": "27Al", "quadrupole_coupling_size_MHz": 4.84, "highest_NQR_line_MHz": 1.43}}}, "structure": {"cell": {"a": 11.671, "b": 4.378, "c": 7.792, "beta": 122.18}, "sites": [["Sr", "4i", 0.3676, 0, 0.2385], ["Ag", "4i", 0.3683, 0, 0.7977], ["Al", "2a", 0, 0, 0], ["Al", "4i", 0.1523, 0, 0.4297]], "relaxed_in": "r²SCAN", "starting_structure": "a calculated one from the Alexandria database"}, "ground_state": {"method": "r²SCAN", "program": "dft", "energy_above_hull_meV_per_atom": 44, "magnetic_order": "none"}, "notes_on_the_results": {"notes": ["By Löwdin's projections, Al1's p orbital along the axis of Vzz holds 0.95 electrons, and the two across it 0.84 each on average; Al2's p orbital along the axis of Vzz holds 0.76 electrons, and the two across it 0.81 each on average. These counts move charge from anions to cations, so they compare only between sites with like neighbours, and to about 0.03 electron. In our tests an imbalance of under 0.2 electron followed the gradient poorly.", "At Sr and Ag, a coarser mesh of k-points may change the gradient by up to a quarter, or by 0.04 × 10²¹ V/m² where it is small.", "Where the asymmetry is near 1, Vzz's sign and axis say little."]}, "run_times": {"this_property": ["r²SCAN single point with electric field gradients, 2 runs (7 atoms): 11 s (1,176 k-points) and 15 s (2,520 k-points) on 16 vCPUs (AMD EPYC).", "r²SCAN single point (7 atoms, 540 k-points): 9 s on 16 vCPUs (AMD EPYC).", "Together these used 9.3 vCPU-minutes."]}}